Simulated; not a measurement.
{"series": "Cr in place of Al at the dislocations of AlN", "what_changes": "the dislocation", "about": "These values are gathered from the members' own records, and the series may have further members that aren't given here. A pair of members is compared in the methods that have both. The methods disagree on it if two put it in opposite orders, each by more than any stated margin, and it's otherwise too close to tell if one is within that margin. Signs are counted likewise. A percentage is null where the mean size is within the margin. Agreement between methods doesn't show that they're right.", "quantities": [{"quantity": "the binding energy at the best place found, with the Fermi level at mid-gap unless a note says otherwise, in eV (positive for attraction)", "methods_and_checks": ["Plane-wave PAW DFT, on periodic arrays of dislocations 1 to 4 nm apart. r²SCAN relaxed the structures, and the other methods are single points. This kind of calculation missed its small check against measurements. In Si, r²SCAN binds neutral O 44% and neutral B 90% more strongly than measured, and neutral Au 53% more weakly, though measurements average over sites. A weaker check of sites, mostly against images of nitride alloys, passed with 9 of 10: in eight cases in GaN, AlN and diamond (four from one experiment) r²SCAN puts the solute on the observed side of the core, as its size alone would, and in GaN it picks the dislocation that gathers more Al, but not the one that gathers more Mg. Binding energies in other hosts, and the charge levels, are unchecked."], "members": [{"member": "perfect basal screw dislocation (shuffle set)", "r²SCAN": 1.36, "HSE06": 1.31, "dielectric-dependent r²SCAN hybrid": 1.35}, {"member": "threading edge (a-type) dislocation (4 ring)", "note": "Its record lists doubts.", "r²SCAN": 2.24, "HSE06": 2.23, "dielectric-dependent r²SCAN hybrid": 2.46}, {"member": "threading screw (c-type) dislocation", "note": "Its charge is −1 at the core and 0 in the perfect crystal.", "r²SCAN": 2.18, "HSE06": 2.08, "dielectric-dependent r²SCAN hybrid": 2.22}, {"member": "threading mixed (a+c) dislocation", "note": "Its record lists doubts.", "r²SCAN": 1.78, "HSE06": 1.68, "dielectric-dependent r²SCAN hybrid": 1.64}], "agreement": {"margin": 0.03, "all methods": {"on_each_member's_sign": {"agree": 4, "disagree": 0}, "on_each_pair's_order": {"agree": 6, "disagree": 0}}, "HSE06 against r²SCAN": {"on_each_member's_sign": {"agree": 4, "disagree": 0}, "on_each_pair's_order": {"agree": 6, "disagree": 0}, "mean_difference": -0.065, "mean_absolute_difference_as_percent_of_the_mean_size": 3.4, "mean_absolute_difference_in_changes_between_members_as_percent_of_their_mean_size": 10.5}, "dielectric-dependent r²SCAN hybrid against r²SCAN": {"on_each_member's_sign": {"agree": 4, "disagree": 0}, "on_each_pair's_order": {"agree": 6, "disagree": 0}, "mean_difference": 0.0275, "mean_absolute_difference_as_percent_of_the_mean_size": 5.4, "mean_absolute_difference_in_changes_between_members_as_percent_of_their_mean_size": 37.2}}}]}